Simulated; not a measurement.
{"formula": "LiZn2InTe4", "space_group": "I-42m", "property": "relaxed structure and formation energy", "method": {"name": "r²SCAN+rVV10", "program": "dft"}, "notes": ["A learned potential took the relaxation's first steps, and DFT finished it. No distortion of lower symmetry was looked for, except any that an order of spins or orbitals brings, so the crystal may be unstable against one.", "The values with spin–orbit coupling rest on a further run, with no atom moved. All the others leave it out.", "The hull is built from a list of measured and predicted phases of these elements, in the same method. Most of those were relaxed by a learned potential and then loosely by DFT, which in a few left the potential's cell as it was.", "The formation energy is relative to bcc Li, hcp Zn, fcc In and trigonal Te.", "Our list of phases has no other structure of this formula, so none was compared.", "The gap in r²SCAN+rVV10 is typically 20 to 30% too narrow, by our tests.", "With spin–orbit coupling a gap in r²SCAN+rVV10 is usually too narrow, so it needn't be nearer the real one than the gap without."], "values": {"formation_energy_eV_per_atom": -0.632, "energy_above_hull_meV_per_atom": 8, "cohesive_energy_eV_per_atom": 2.84, "band_gap_eV": 1.84, "gap_is_direct": true, "least_direct_gap_eV": 1.84, "density_g_per_cm3": 5.26, "volume_Å3_per_atom": 30.12, "magnetic_order": "none", "formation_energy_with_spin_orbit_eV_per_atom": -0.625, "band_gap_with_spin_orbit_eV": 1.57, "least_direct_gap_with_spin_orbit_eV": 1.57, "dimensions_of_bonding": 3, "is_polar": false, "nearest_neighbours_Å": {"Zn–Te": 2.65, "Li–Te": 2.69, "In–Te": 2.79}, "neighbours": {"Li": "4 Te at 2.69 Å [LiTe₄ tetrahedron, angles 105 to 112°]", "Zn": "4 Te at 2.65 Å [ZnTe₄ tetrahedron]", "In": "4 Te at 2.79 Å [InTe₄ tetrahedron]", "Te": "2 Zn at 2.65 Å, 1 Li at 2.69 Å and 1 In at 2.79 Å"}, "lowest_mixture_of_other_formulas": [{"formula": "ZnTe", "space_group": "F-43m", "share_of_atoms": 0.5, "formation_energy_eV_per_atom": -0.534, "structure_is_from": "the Materials Project"}, {"formula": "LiInTe2", "space_group": "I-42d", "share_of_atoms": 0.5, "formation_energy_eV_per_atom": -0.746, "structure_is_from": "the Materials Project"}], "energy_above_that_mixture_meV_per_atom": 8}, "structure": {"cell": {"a": 6.21, "c": 12.496}, "sites": [["Li", "2a", 0, 0, 0], ["Zn", "4d", 0, 0.5, 0.25], ["In", "2b", 0, 0, 0.5], ["Te", "8i", 0.2426, 0.2426, 0.1314]], "relaxed_in": "r²SCAN+rVV10", "before_relaxation": {"source": "a calculated one from the Alexandria database", "space_group": "I-42m", "cell": {"a": 6.299, "c": 12.702}, "sites": [["Li", "2a", 0, 0, 0], ["Zn", "4d", 0, 0.5, 0.25], ["In", "2b", 0, 0, 0.5], ["Te", "8i", 0.2426, 0.2426, 0.1312]]}}, "notes_on_the_results": {"notes": ["Through its 4 Te, Li shares corners with 8 Zn and 4 In. Through its 4 Te, Zn shares corners with 4 Li, 4 Zn (Zn–Te–Zn 112°) and 4 In. Through its 4 Te, In shares corners with 4 Li and 8 Zn.", "No moments survive from a start with parallel spins.", "The band gap is direct, at Γ."], "on_the_method": {"known_error": "On compounds with a large volume per atom in our tests, it missed measured formation enthalpies by 0.06 eV per atom and volumes by 1.7% on average. Its competing phases and elements may have used any of our builds. Put on one zero, their energies agreed within 0.13 meV per atom in nine of ten, but about one magnetic run in fifty ended in another state."}}, "run_times": {"relaxation_and_ground_state": ["The learned potential PET-MAD, first guess at the structure, which DFT may not use (8 atoms): 11 s on 4 vCPUs (AMD EPYC).", "r²SCAN+rVV10 single point, 3 runs (8 atoms): from 5 s (32 k-points) to 8 s (36 k-points, spin-polarised) on 4 vCPUs (AMD EPYC), summing to 20 s.", "r²SCAN+rVV10 relaxation (8 atoms, 36 k-points, 5 steps): 7 s on 4 vCPUs (AMD EPYC).", "r²SCAN+rVV10 single point with band energies, 2 runs (8 atoms, 36 k-points): 10 s (bands at 49 k-points) and 17 s (bands at 13 k-points) on 4 vCPUs.", "r²SCAN+rVV10+SOC single point with band energies, 2 runs (8 atoms, 32 k-points): 6 s (bands at 8 k-points) and 14 s (with a search for the band edges over many further k-points) on 16 vCPUs (Intel Xeon).", "Together these used 9.7 vCPU-minutes."]}}